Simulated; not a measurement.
{"formula": "VCoGa2", "space_group": "P4/mmm", "property": "plasma frequency and Fermi velocity", "method": {"name": "r²SCAN", "program": "The DFT code and BoltzTraP2 26.3.1", "known_error": "In our tests on 28 metals, its plasma frequencies missed the measured ones by 13% in the median and were mostly too high, most of all in the magnets Fe and FeSn, at 1.7 and 2.6 times the measured."}, "notes": ["BoltzTraP2 interpolated the bands from 2232 irreducible k-points. The sums over the Fermi surface are at 300 K, without spin–orbit coupling, averaged over magnetic domains. The plasma frequency is Drude's, unscreened. All electrons are taken to have one mean free path λ, which isn't calculated. Correlations that make electrons heavier are left out.", "These are the figures of the magnetic order that is given, and can change much with that order.", "The remaining notes are on the crystal's structure and ground state.", "r²SCAN puts the magnetic metals Cr, Fe and Co too low in energy beside many of their compounds, so one that has been made can seem unstable, most of all where that element is among its competing phases.", "r²SCAN can give a metal moments that are too large, or that the real one lacks, and can choose the wrong order."], "caution": "The crystal's structure or ground state is in some doubt; see the notes after the results.", "values": {"plasma_frequency_eV": 3.5, "rms_fermi_velocity_1e5_m_per_s": 3.78, "resistivity_times_mean_free_path_1e-16_ohm_m2": 16.2, "lowest_plasma_frequency_eV": 3.4, "highest_plasma_frequency_eV": 3.7, "resistivity_times_mean_free_path_along_best_axis_1e-16_ohm_m2": 15.6, "resistivity_times_mean_free_path_along_worst_axis_1e-16_ohm_m2": 16.5}, "structure": {"cell": {"a": 2.784, "c": 6.588}, "sites": [["V", "1a", 0, 0, 0], ["Co", "1b", 0, 0, 0.5], ["Ga", "2h", 0.5, 0.5, 0.2766]], "relaxed_in": "r²SCAN", "starting_structure": "a calculated one from the Alexandria database"}, "ground_state": {"method": "r²SCAN", "program": "dft", "energy_above_hull_meV_per_atom": 113, "magnetic_order": "antiferromagnetic"}, "notes_on_the_results": {"notes": ["The plasma frequency is 3.40 eV in the ab plane and 3.70 along c, with a root mean square of 3.50. On their own k-mesh, these sums have 0.42 states per eV and atom at the Fermi level.", "The resistivity times λ is 16.5 × 10⁻¹⁶ Ω m² in the ab plane and 15.6 along c, with a harmonic mean of 16.2.", "The remaining notes are on the crystal's structure and ground state.", "In its magnetic order, a distortion strains the crystal by up to 0.7%, which is averaged out in the structure that is given."]}, "run_times": {"this_property": ["r²SCAN single point with band energies, 9 runs (8 atoms, 2,304 k-points, spin-polarised): from 25 s (bands at 126 k-points) to 47 s (bands at 744 k-points) on 16 vCPUs (AMD EPYC), summing to 5.4 min.", "BoltzTraP2, band interpolation and Boltzmann transport, 4 runs (8 atoms, 10 bands): from 6 s (126 irreducible k-points) to 45 s (2,232 irreducible k-points) on 4 vCPUs (AMD EPYC), summing to 71 s.", "Together these used 91 vCPU-minutes."]}}